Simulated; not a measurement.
{"formula": "NaCd2MnBr8", "space_group": "P2/m", "property": "refractive index and optical absorption", "method": {"name": "r²SCAN+U+rVV10 by independent particles, moved to HSE06's gap, without excitons, local fields, phonons or spin–orbit coupling", "program": "dft", "known_error": "We have no test on magnets, and in our tests on 54 other crystals with direct gaps over 1.2 eV, it missed the refractive index measured below the gap by 3% on average."}, "notes": ["The onsets share the error of HSE06's gap. We have no test on such magnets, and in our tests on 44 magnetic insulators of 3d metals HSE06 missed the measured gap by 0.7 eV on average.", "The remaining notes are on the crystal's structure and ground state.", "In our tests on five chlorides and bromides, the gap in r²SCAN with a U was up to 1.5 eV too narrow.", "r²SCAN+U+rVV10 can choose the wrong magnetic order, or give one to a crystal that really has none."], "caution": "Some of these results are doubtful; see the notes after them.", "structure": {"cell": {"a": 6.239, "b": 7.959, "c": 6.826, "beta": 91.39}, "sites": [["Na", "1a", 0, 0, 0], ["Cd", "2l", 0.5, 0.2551, 0.5], ["Mn", "1b", 0, 0.5, 0], ["Br", "2m", 0.2722, 0, 0.6574], ["Br", "2n", 0.2493, 0.5, 0.6544], ["Br", "4o", 0.2374, 0.2786, 0.1431]], "relaxed_in": "r²SCAN+U+rVV10 (U = 1.7 eV on Mn)", "starting_structure": "a calculated one from the Alexandria database"}, "values": {"refractive_index_at_long_wavelengths": 2.18, "electronic_permittivity": 4.73, "refractive_index_at_589_nm": 2.02, "refractive_index_at_589_nm_by_polarisation": {"along b": 1.93, "at 39° from c": 1.95, "at 41° from a": 2.23}, "birefringence_at_long_wavelengths": 0.339, "birefringence_at_589_nm": 0.301, "abbe_number": null, "onset_of_direct_absorption_at_1_per_μm_eV": 1.41, "onset_above_band_gap_eV": 0.12, "onset_of_direct_absorption_at_10_per_μm_eV": 1.72, "direct_absorption_at_589_nm_per_μm": 8.4, "efficiency_of_an_ideal_solar_cell_0.5_μm_thick_by_direct_absorption_percent": 29.8}, "ground_state": {"method": "r²SCAN+U+rVV10", "program": "dft", "energy_above_hull_meV_per_atom": 76, "magnetic_order": "antiferromagnetic"}, "notes_on_the_results": {"notes": ["Every transition is moved up by 0.73 eV, which makes the least direct gap 1.36 eV, as in HSE06. The band gap in HSE06 is 1.29 eV, and without phonons nothing is absorbed between the two.", "The transition across r²SCAN+U+rVV10's least direct gap is forbidden or nearly so: its Kane energy 2|p|²/m is under 0.01 eV. No transition at that point up to 3.0 eV higher has a mean Kane energy of 1 eV.", "Some polarisation reaches 1 per μm at 1.39 eV, and at 1.49 eV all of them do, a spread of 0.10 eV. The first polarisation lies along b and the last at 16° from c, 90° apart.", "Up to 8 eV, the mean ε₂, smoothed by 0.1 eV, has peaks of 3.1 at 1.8 eV, 1.0 at 3.1 eV and 2.5 at 6.5 eV.", "Light of 589 nm lies above the direct gap, so the index there is the real part of a complex one, which we haven't tested and which can change fast with the wavelength. The mean index doesn't rise from 656 nm to 486, where it is 2.01 and 1.71, so it has no Abbe number.", "Sunlight (AM1.5G) offers 36.0 mA/cm² above the band gap of 1.29 eV, of which a film 500 nm thick on a mirror, with no reflection at its front, absorbs 32.6 by direct transitions. With only the radiative loss of a perfect absorber with that gap, a film's efficiency would be 29.8%. That is as uncertain as the absorption near the edge.", "The shift exceeds the gap that it corrects, so the strength of the absorption near the edge is uncertain. Where that absorption is strong, the index is uncertain too, even at long wavelengths. In a magnet one shift for all transitions is crude, and those within an ion's own shell, which colour many such crystals, are missing."]}, "run_times": {"this_property": ["HSE06 single point with band energies (24 atoms, 18 k-points, bands at 9 k-points, spin-polarised): 37 s on 32 vCPUs (AMD EPYC).", "r²SCAN+U+rVV10 single point with independent-particle optics (24 atoms, 60 k-points, 30-point k-mesh for the optics, 250 bands, k·p interpolation between the k-points, spin-polarised): 62 s on 16 vCPUs (Intel Xeon).", "r²SCAN+U+rVV10 single point with independent-particle optics (24 atoms, 60 k-points, 1 k-point for the optics, 47 empty bands, spin-polarised): 31 s on 16 vCPUs (AMD EPYC).", "Together these used 45 vCPU-minutes."]}}